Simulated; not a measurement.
{"formula": "La2Zn3Ge6", "space_group": "Cmcm", "property": "relaxed structure and formation energy", "method": {"name": "r²SCAN", "program": "dft", "known_error": "On alloys and other crystals with few anions or none in our tests, it missed measured formation enthalpies by 0.05 eV per atom and volumes by 1.5% on average. Its competing phases and elements may have used one too. Put on one zero, their energies agreed within 0.13 meV per atom in nine of ten, but about one magnetic run in fifty ended in another state."}, "notes": ["A learned potential took the relaxation's first steps, and DFT finished it. No distortion of lower symmetry was looked for, except any that an order of spins or orbitals brings, so the crystal may be unstable against one.", "The hull is built from a list of measured and predicted phases of these elements, in the same method. Most of those were relaxed by a learned potential and then loosely by DFT, which in a few left the potential's cell as it was.", "The states at the Fermi level are averaged over about 0.1 eV.", "A label such as La1 counts that element's sites, in the structure's order.", "The formation energy is relative to double hcp La, hcp Zn and diamond Ge.", "Our list of phases has no other structure of this formula, so none was compared."], "values": {"formation_energy_eV_per_atom": -0.484, "energy_above_hull_meV_per_atom": 0, "cohesive_energy_eV_per_atom": 3.72, "band_gap_eV": 0.0, "states_at_fermi_level_per_eV_per_atom": 0.23, "unenhanced_sommerfeld_coefficient_mJ_per_K2_per_mol_of_atoms": 0.54, "density_g_per_cm3": 6.73, "volume_Å3_per_atom": 20.4, "magnetic_order": "none", "dimensions_of_bonding": 3, "is_polar": false, "nearest_neighbours_Å": {"Ge–Ge": 2.47, "Zn–Ge": 2.57, "La–Ge": 3.18}, "neighbours": {"La1 and La2": "8 Ge at 3.18 to 3.23 Å and 6 Zn at 3.31 to 3.41 Å", "Zn1": "5 Ge (1 at 2.57 and 4 at 2.64 Å) and 4 La at 3.31 Å", "Zn2": "4 Ge (2 at 2.61 and 2 at 2.62 Å), 4 Zn (1 at 2.89, 2 at 3.00 and 1 at 3.12 Å) and 4 La (2 at 3.36 and 2 at 3.41 Å)", "Ge1": "5 Zn (1 at 2.57 and 4 at 2.61 Å) and 4 La (2 at 3.22 and 2 at 3.23 Å)", "Ge2": "4 Zn at 2.62 Å and 4 La at 3.18 Å", "Ge3": "3 Ge (1 at 2.47 and 2 at 2.55 Å), 1 Zn at 2.64 Å and 2 La at 3.22 Å"}, "lowest_mixture_of_other_formulas": [{"formula": "La2ZnGe6", "space_group": "Cmce", "share_of_atoms": 0.491, "formation_energy_eV_per_atom": -0.54, "structure_is_by_analogy": true}, {"formula": "La2Zn6Ge3", "space_group": "P-62m", "share_of_atoms": 0.4, "formation_energy_eV_per_atom": -0.513, "structure_is_from": "the Materials Project"}, {"formula": "Ge", "share_of_atoms": 0.109}], "energy_above_that_mixture_meV_per_atom": -13}, "measured": ["Measured at an unlisted temperature: a = 5.969 Å, b = 24.987 Å and c = 5.958 Å (Salvador et al., Inorganic Chemistry, 2005; COD 4310070). The relaxed volume is 1.0% larger. In the measured cell, the relaxed fractional coordinates put every atom within 0.07 Å of its measured place.", "Measured: volume 20.20 Å³/atom (293 K, diffraction)."], "structure": {"cell": {"a": 6.005, "b": 24.912, "c": 6}, "sites": [["La", "4c", 0, 0.1057, 0.25], ["La", "4c", 0, 0.3943, 0.25], ["Zn", "4c", 0, 0.6615, 0.25], ["Zn", "8e", 0.2405, 0, 0], ["Ge", "4c", 0, 0.5583, 0.25], ["Ge", "4c", 0, 0.9361, 0.25], ["Ge", "16h", 0.2126, 0.202, 0.5376]], "relaxed_in": "r²SCAN", "before_relaxation": {"source": "a measured one from the Crystallography Open Database", "space_group": "Cmcm", "cell": {"a": 5.969, "b": 24.987, "c": 5.958}, "sites": [["La", "4c", 0, 0.1063, 0.25], ["La", "4c", 0, 0.3938, 0.25], ["Zn", "4c", 0, 0.6616, 0.25], ["Zn", "8e", 0.2407, 0, 0], ["Ge", "4c", 0, 0.5595, 0.25], ["Ge", "4c", 0, 0.9336, 0.25], ["Ge", "16h", 0.2145, 0.2021, 0.5356]]}}, "notes_on_the_results": {"notes": ["The relaxed crystal is itself among the listed phases, one from the Materials Project, and the Materials Project or the COD lists a sample in its space group.", "No lower state came from starting with parallel spins."]}, "run_times": {"relaxation_and_ground_state": ["The learned potential PET-MAD, first guess at the structure, which DFT may not use (22 atoms): 23 s on 4 vCPUs (AMD EPYC).", "r²SCAN single point, 2 runs (22 atoms): 16 s (80 k-points, light settings) and 34 s (20 k-points, spin-polarised) on 4 vCPUs (AMD EPYC).", "r²SCAN single point, 3 runs (22 atoms): from 10 s (80 k-points, spin-polarised, light settings) to 22 s (196 k-points) on 16 vCPUs, summing to 42 s.", "r²SCAN relaxation (22 atoms, 100 k-points, 4 steps): 12 s on 16 vCPUs (AMD EPYC).", "r²SCAN single point with band energies (22 atoms, 100 k-points, bands at 102 k-points): 31 s on 16 vCPUs (AMD EPYC).", "Together these used 28 vCPU-minutes."]}}